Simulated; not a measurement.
{"step": "Ir(Me-amd)(CO)2* + O* → Ir(CH3NC(CH3)NCH2)(CO)2* + OH*", "abbreviations": {"Me-amd": "N,N'-dimethylacetamidinate, C4H9N2"}, "face": "Ir(111)", "about": "Part of a network of reactions for the thermal atomic layer deposition of Ir on itself. The slab was cut from the crystal at rev-vdW-DF2's lattice (a = 3.859 Å), and is 11.1 Å thick, with its lowest 67% of atoms held. In rev-vdW-DF2's tests of this slab with Cl, CO and an adatom, a finer k-mesh than the energies' moved an energy of adsorption by up to 0.02 eV (1.0%), a wider cell (where the site was the same) by 0.05 eV (2.3%), and more held layers by 0.06 eV (2.9%), where the percentages are of those energies' mean size.", "method": "Plane-wave PAW DFT in our DFT code. rev-vdW-DF2 made the structures and vibrations, from starts that learned potentials proposed, and r²SCAN+rVV10, optB88-vdW and RPBE are single points on those structures. optB88-vdW is close kin to rev-vdW-DF2, so their agreement shows little, and RPBE has no dispersion, so it binds large fragments too weakly. A star marks what is adsorbed. Each fragment is alone in its cell on a clean face, where a film that grows is crowded and rough. Energies are electronic, with no zero-point energy unless they say so. The slab is Ir150, with its lowest 100 atoms held, in a cell of 1.61 nm² by 30 Å, with a dipole correction. Its k-mesh is 2×2 shifted for structures and 3×3 shifted for energies, which are extrapolated from a Gaussian smearing of 0.2 eV. Each energy had a search for lower electronic states. rev-vdW-DF2's also tested for a magnet, and the other methods have spin only where it found one. Wavenumbers are with the slab held still, so by the reduced mass the stretch of a bond to one of its atoms is too low, by up to about half where that atom is much the lighter. Reactants and products are each at their lowest found, and apart, from runs that aren't among those timed here. For a metal complex that any cycle doses, a whole silane, H2, O2, O3 and N2O, that is only among the forms in which it lands from the gas. Atoms count as bonded within 1.22 times the sum of their covalent radii plus 0.1 Å, and hollows of different stacking aren't told apart.", "search": "The learned potential PET-MAD began 18 scans and 40 guesses with the bonds half made, and refined the lowest, which it also tried at 24 other places. Another learned potential climbed from 32 copies of the lowest tops. DFT tried 3 of the lowest paths, and a lower one may exist. Moves between sites and conformers are taken to be faster than the step. One calculator jumped between all these structures, which is the likely cause of any warning on its trajectory's energy.", "known_errors": ["Against 15 barriers of small molecules on Ru, Rh, Ir and NiAl, derived from measurements (three are those of functionals that match molecular beams, one of them RPBE), the mean absolute error was 0.41 eV (46% of the mean size) in rev-vdW-DF2, 0.50 (55%) in r²SCAN+rVV10, 0.35 (39%) in optB88-vdW and 0.16 (18%) in RPBE. On average rev-vdW-DF2 put the 7 from the gas 0.56 eV (77%) too low, the 5 splittings on the surface 0.29 eV (31%) too low and the 3 recombinations 0.28 eV (22%) too high. In rev-vdW-DF2, 29 differences between them of over 0.2 eV (0.87 on average) were 58% off, and 86% had the right sign. So rev-vdW-DF2 missed our pass mark (0.2 eV and 25%, with differences under 50% off and 85% right in sign). RPBE met it. Trends between faces are barely tested. No measured case had a halogen, a precursor or a large ligand, or was on Mo or a silicide.", "In all 26 whole reactions that were checked against tabulated enthalpies (of metal halides, carbonyls and RuO₄), all four methods put the way from the gaseous precursor to the film too far uphill, by a mean 1.6 to 1.9 eV a molecule (47% to 57% of the mean size). Their spread doesn't show this error, and how it's shared among the steps is unknown.", "A random 162 steps were searched again on PET-MAD alone, about three times as hard and from another seed. In rev-vdW-DF2 its top was over 0.1 eV lower (about 14% of a typical barrier) in 24, and that much higher in 11. Only 10 of the lower ones were converged saddles that lead to the products, and those were at most 0.5 eV lower.", "As a test of the program alone, VASP made r²SCAN+rVV10 single points on the same structures for 1099 steps of smaller fragments without spin. Its barriers differed from our DFT code's by a mean 0.004 eV (0.6% of their mean size), and by at most 0.03."], "outcome": "The top is a saddle that was converged on DFT's forces, with a negative curvature along its mode. DFT relaxations from its two sides gave the structures before and after it. Those could stop at 0.05 eV/Å, so either may be a shelf and no true minimum.", "top_above_the_reactants_eV": {"rev-vdW-DF2": 1.26, "r²SCAN+rVV10": 1.35, "optB88-vdW": 1.3, "RPBE": 1.49, "range": "0.23 eV, 17% of their mean size (0.09 eV without RPBE)"}, "reaction_energy_eV": {"rev-vdW-DF2": -0.1, "r²SCAN+rVV10": -0.2, "optB88-vdW": 0.04, "RPBE": 0.6, "range": "0.80 eV, 340% of their mean size (0.24 eV without RPBE)", "signs": "differ"}, "rates": {"about": "By transition-state theory, at kT/h over the highest in free energy of the top and the two sides, with no tunnelling, diffusion or count of equivalent paths. Where two fragments meet, a constant is per site, and is to be multiplied by both coverages. The adsorbate's atoms vibrate harmonically on a rigid slab, with imaginary modes and those under 50 cm⁻¹ raised to that, which understates the entropy of what is loosely bound.", "°C": [200, 300, 400], "forward": {"rev-vdW-DF2_zero_point_change_to_the_top_eV": -0.17, "rev-vdW-DF2_prefactor_over_the_top_at_300_°C_per_s": "5.2e+11", "log10_rate_constant_per_s": {"rev-vdW-DF2": [0.0, 2.1, 3.6], "r²SCAN+rVV10": [-0.9, 1.3, 2.9], "optB88-vdW": [-0.3, 1.8, 3.3], "RPBE": [-2.5, 0.0, 1.8], "range": [2.5, 2.1, 1.8], "range_without_RPBE": [0.9, 0.8, 0.7]}}, "backward": {"rev-vdW-DF2_zero_point_change_to_the_top_eV": -0.17, "rev-vdW-DF2_prefactor_over_the_top_at_300_°C_per_s": "7.6e+13", "log10_rate_constant_per_s": {"rev-vdW-DF2": [1.1, 3.4, 5.0], "r²SCAN+rVV10": [-1.0, 1.7, 3.6], "optB88-vdW": [2.2, 4.3, 5.8], "RPBE": [6.0, 7.5, 8.5], "range": [7.0, 5.8, 4.9], "range_without_RPBE": [3.2, 2.6, 2.2]}}}, "in_rev-vdW-DF2": {"apart": {"Ir(Me-amd)(CO)2*": "Ir to 3 Ir; C to 1 Ir (×2)", "O*": "O to 3 Ir", "Ir(CH3NC(CH3)NCH2)(CO)2*": "Ir to 3 Ir; C to 1 Ir (×2); N to 2 Ir; N to 1 Ir", "OH*": "O to 2 Ir"}, "along_the_path": {"before": {"eV_against_the_top_on_the_structures_mesh": -1.05, "parting_C13–H15_Å": 1.1, "forming_H15–O21_Å": 2.53, "bonded": "Ir to 3 Ir; C to 1 Ir (×2); O to 3 Ir"}, "top": {"eV_against_the_top_on_the_structures_mesh": 0.0, "parting_C13–H15_Å": 1.44, "forming_H15–O21_Å": 1.16, "bonded": "Ir to 3 Ir; C to 1 Ir (×2); O to 2 Ir"}, "after": {"eV_against_the_top_on_the_structures_mesh": -0.2, "parting_C13–H15_Å": 2.07, "forming_H15–O21_Å": 0.99, "bonded": "Ir to 3 Ir; C to 1 Ir (×2); O to 2 Ir"}}, "at_the_top": {"bonds_to_the_slab_Å": {"Ir1–Ir(s)": [2.56, 2.73, 2.74], "C17–Ir(s)": [1.94], "C19–Ir(s)": [1.94], "O21–Ir(s)": [2.08, 2.1]}, "own_bonds_Å": {"Ir1–N6": 2.06, "C2–N6": 1.44, "N6–C7": 1.33, "C7–C8": 1.48, "Ir1–N12": 2.05, "C7–N12": 1.36, "N12–C13": 1.37, "Ir1–C17": 2.09, "C17–O18": 1.18, "Ir1–C19": 2.09, "C19–O20": 1.18, "H15–O21": 1.16}, "bader_charge_e": -0.49, "bader_charges_e": {"Ir1": 0.65, "C2": 0.36, "N6": -1.1, "C7": 0.99, "C8": 0.02, "N12": -1.11, "C13": 0.32, "C17": 0.81, "O18": -1.08, "C19": 0.8, "O20": -1.08, "O21": -0.86}, "work_function_eV": {"clean": 5.75, "with_it": 4.69}, "d_band_centre_of_the_bonded_atoms_when_clean_eV": -2.13, "largest_move_of_a_slab_atom_Å": 0.25, "wavenumbers_cm-1": "1136i 48 58 64 68 80 90 100 105 109 136 153 188 213 220 226 248 261 303 306 364 376 383 424 445 466 473 480 493 542 557 574 589 789 906 1002 1059 1073 1097 1116 1129 1174 1224 1276 1357 1366 1397 1408 1415 1426 1434 1440 1552 1795 1808 2833 2940 2967 2974 2993 3021 3064 3078", "structure_Å": "Ir1 0.00 0.00 2.24; C2 2.61 1.31 3.63; H3 3.40 1.02 4.33; H4 2.07 2.18 4.02; H5 3.07 1.61 2.66; N6 1.68 0.23 3.40; C7 1.78 -1.04 3.75; C8 2.87 -1.75 4.46; H9 3.66 -1.06 4.78; H10 3.31 -2.50 3.79; H11 2.49 -2.28 5.35; N12 0.65 -1.65 3.27; C13 0.32 -2.97 3.38; H14 0.68 -3.50 4.28; H15 1.08 -3.67 2.39; H16 -0.71 -3.21 3.09; C17 -1.99 -0.63 2.16; O18 -2.67 -0.84 3.10; C19 -0.43 2.05 2.18; O20 -0.58 2.75 3.12; O21 1.83 -4.16 1.64; Ir(s) -1.76 -0.58 0.23; Ir(s) 1.06 -0.57 -0.03; Ir(s) -0.34 1.85 0.25; Ir(s) 1.04 -5.30 0.06; Ir(s) 2.41 -2.94 0.06"}}, "notes": ["Whatever has over nine atoms other than H is in a wider cell than the rest. Each energy is taken against its own cell's clean slab."], "run_times": ["a search for a fragment's poses with the learned potential PET-MAD (170 atoms): 3,272 s on 16 vCPUs (AMD EPYC).", "a search for a step's saddles with the learned potential PET-MAD (171 atoms): 3,344 s on 16 vCPUs (Intel Xeon).", "rev-vdW-DF2 search for a saddle and its ends in our DFT code, with the learned potential PET-MAD choosing the steps, 2 runs (171 atoms): 2,421 to 4,788 s each on 16 vCPUs (Intel Xeon).", "rev-vdW-DF2 relaxation of a slab in our DFT code (150 atoms): 177 s on 16 vCPUs (AMD EPYC).", "a run of our DFT code that needed more memory, 2 runs (150 to 171 atoms): 260 to 269 s each on 16 vCPUs (AMD EPYC).", "rev-vdW-DF2 single point on a slab in our DFT code, with a search for lower electronic states, 2 runs (150 to 171 atoms): 962 to 3,010 s each on 32 vCPUs (AMD EPYC, Intel Xeon).", "r²SCAN+rVV10 single point on a slab in our DFT code, with a search for lower electronic states, 2 runs (150 to 171 atoms): 475 to 812 s each on 16 vCPUs (AMD EPYC).", "optB88-vdW single point on a slab in our DFT code, with a search for lower electronic states, 2 runs (150 to 171 atoms): 189 to 611 s each on 16 vCPUs (AMD EPYC, Intel Xeon).", "RPBE single point on a slab in our DFT code, with a search for lower electronic states, 2 runs (150 to 171 atoms): 123 to 344 s each on 16 vCPUs (AMD EPYC).", "rev-vdW-DF2 single point on a slab in our DFT code, with a search for lower electronic states (150 atoms): 111 s on 16 vCPUs (AMD EPYC).", "searches for saddles and their ends with a learned potential, and not DFT (171 atoms): 10 s on one shared H100.", "rev-vdW-DF2 force constants of an adsorbate by finite differences in our DFT code, 4 runs (171 atoms): 2,589 to 8,841 s each on 16 vCPUs (AMD EPYC, Intel Xeon)."]}